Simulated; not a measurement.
{"formula": "Ta3Ru", "space_group": "Immm", "property": "optical response and colour of a metal", "method": {"name": "r²SCAN", "program": "dft", "known_error": "In our tests on 21 metals, its reflectance near 633 nm missed the measured one by 4 percentage points in the median, but by 19 to 28 in copper, TiN and AuAl₂, and in an earlier test by 38 in VN."}, "notes": ["The spectrum is that of independent particles, without local fields or spin–orbit coupling. The free electrons' damping isn't calculated, but taken as 0.1 eV. The transitions between bands are smeared by 0.1 eV, and their lifetimes, which would smooth peaks and dips, are left out.", "A reflectance is a flat surface's at normal incidence, and the colour is that of its mirror reflection in daylight. They and ε are means over polarisations. The film is free-standing and has that mean ε, and the sunlight is AM1.5G. The sphere is far smaller than the wavelength, and a value for a range is a mean over photon energy.", "The lowest plasmon is taken as the first energy at which ε₁ rises through zero with an ε₂ under 2, or under 5 if that zero is sharp. The strongest peak of energy loss can lie far higher. Over 8 eV ε₁ often grazes zero, so the plasmon can be many eV wide, and another zero could have counted. Its energy hasn't been tested against measurement."], "structure": {"cell": {"a": 3.197, "b": 4.536, "c": 9.246}, "sites": [["Ta", "2a", 0, 0, 0], ["Ta", "4j", 0.5, 0, 0.2556], ["Ru", "2c", 0.5, 0.5, 0]], "relaxed_in": "r²SCAN", "starting_structure": "a calculated one from the Alexandria database"}, "values": {"unscreened_plasma_energy_of_free_electrons_eV": 5.3, "least_unscreened_plasma_energy_over_polarisations_eV": 4.71, "polarisation_of_plasmon_and_onset": "along b", "lowest_plasmon_eV": 15.98, "interband_onset_eV": null, "reflectance_percent": {"450 nm": 61, "550 nm": 61, "633 nm": 61, "650 nm": 61}, "permittivity_at_633_nm": {"ε1": -0.7, "ε2": 32}, "interband_ε2": {"0.5 eV": 55, "0.75 eV": 55, "1 eV": 46, "1.25 eV": 40, "1.5 eV": 38, "2 eV": 31, "3 eV": 18, "5 eV": 15}, "plasmonic_quality_−ε1/ε2_at_633_nm": 0.02, "colour_CIELAB": {"L*": 82, "a*": 0, "b*": 0, "C*": 1}, "sunlight_absorbed_by_an_opaque_piece_percent": 36, "daylight_through_a_10_nm_film_percent": 14, "width_of_hyperbolic_range_eV": 0.0, "absorption_of_a_small_sphere_in_water_um2_per_um3": {"400 to 700 nm": 10, "700 to 1350 nm": 3.5}, "mean_interband_ε2_from_800_to_2500_nm": 46}, "ground_state": {"method": "r²SCAN", "program": "dft", "energy_above_hull_meV_per_atom": 29, "magnetic_order": "none"}, "notes_on_the_results": {"notes": ["The free electrons' plasma energy is 5.30 eV (5.5 along a, 5.6 along b and 4.7 along c). The plasmon is given for light polarised along b, where the crystal conducts best. That polarisation's ε₁ first rises through zero at 1.95 eV, but with an ε₂ of 28 that is too damped to count as a plasmon. The lowest zero that is sharp, or has little loss, is the plasmon at 15.98 eV.", "For light polarised along b, the ε₂ of the transitions between bands is already over 1 at 0.3 eV, the lowest energy that is looked at, so no onset is given. A clear window, in which it stays under 1 just above the plasmon, is looked for only where the plasmon lies under 5 eV.", "At 633 nm, by axis, ε is −8.6 + 37i along a, 0.11 + 28i along b and 6.4 + 30i along c. Depending on the polarisation, it reflects 67% along a, 59% along b and 57% along c, a contrast of 10 points.", "The absorption of a small sphere of it in water has no strong, clear peak between 0.5 and 5 eV, but rises to 35 μm² per μm³ by 5 eV. The sphere's plasmon needs ε₁ near −3.5 and a small ε₂.", "From 1.01 eV to 2.54 eV, ε₁ is negative for one polarisation and positive for another, and that is the widest of several such stretches. But to count as hyperbolic it has to be larger in size than ε₂ in both, and no such range is 0.05 eV wide. Within that stretch it comes nearest at 1.96 eV, where ε is −8.6 + 37i along a, 0.12 + 28i along b and 6.4 + 30i along c.", "The remaining notes are on the crystal's structure and ground state.", "The crystal lies 29 meV per atom above another structure of this formula, one from Alexandria in space group P4/mmm."]}, "run_times": {"this_property": ["r²SCAN single point with independent-particle optics (4 atoms, 960 k-points, 480-point k-mesh for the optics, 70 bands, k·p interpolation between the k-points): 77 s on 4 vCPUs (Intel Xeon)."]}}